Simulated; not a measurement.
{"formula": "Ho(TeO3)Cl", "space_group": "Pnma", "property": "Bader charges", "method": {"name": "r²SCAN, with Bader's analysis of the density", "program": "our DFT code", "known_error": "In our tests on ten compounds of lanthanides with 4f in the core, our DFT code's charge on the lanthanide was 0.03 to 0.08 e higher than VASP's, and no other element's differed by more."}, "notes": ["A Bader charge is not an oxidation state: in a salt it's usually smaller, and in an alloy it also counts how the atoms share the space.", "Our own script averages the atoms' charges, and gives any maximum of the density on a bond between two like atoms of a non-metal or metalloid to those atoms.", "The values leave out spin–orbit coupling.", "The remaining notes are on the crystal's structure and ground state.", "Ho is calculated as trivalent, with its 4f electrons held in the core, so their moment and levels are left out. Its PAW file is pslibrary's, regenerated with an added f projector that was set by agreement with VASP.", "The gap in r²SCAN is usually too narrow, but the 4f levels that are left out, above all Pr's and Tb's, can really lie inside a wide gap, and make the real one narrower still.", "The ground state's values with spin–orbit coupling are our DFT code's without it, plus the changes that VASP finds in r²SCAN, since our DFT code can't add it with our PAW files that hold 4f electrons in the core."], "structure": {"cell": {"a": 7.381, "b": 6.936, "c": 9.04}, "sites": [["Ho", "4c", 0.0914, 0.25, 0.0362], ["Te", "4c", 0.1857, 0.25, 0.6306], ["Cl", "4c", 0.4239, 0.25, 0.1904], ["O", "4c", 0.2407, 0.25, 0.8299], ["O", "8d", 0.143, 0.5663, 0.0667]], "relaxed_in": "r²SCAN", "starting_structure": "a measured one from the Crystallography Open Database"}, "values": {"mean_charges_e": {"Ho": 2.25, "Te": 2.39, "Cl": -0.78, "O": -1.29}, "mean_basin_volumes_Å3": {"Ho": 13.4, "Te": 21.1, "Cl": 32.8, "O": 16.1}}, "ground_state": {"method": "r²SCAN", "program": "our DFT code", "energy_above_hull_meV_per_atom": 0, "magnetic_order_without_4f_moments": "none"}, "run_times": {"this_property": ["Our DFT code, r²SCAN single point with Bader charges (24 atoms, 96 k-points): 17 s on 16 vCPUs (AMD EPYC)."]}}